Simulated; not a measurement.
{"formula": "Ba2BiScO5", "space_group": "Cmc2_1", "property": "band gap under pressure", "method": {"name": "r²SCAN, from cells of slightly less and more volume with the shape and atoms relaxed, at 0 K", "program": "dft", "known_error": "In our tests of r²SCAN on nine mostly stiff crystals without moments, the gap's dE/d ln V was on average 1.0 eV from the measured one and its dE/dP 7 meV per GPa, though a soft crystal's error per GPa can be many times that."}, "notes": ["The slopes leave out spin–orbit coupling, which can change them.", "The remaining notes are on the crystal's structure and ground state.", "With spin–orbit coupling a gap in r²SCAN is usually too narrow, so it needn't be nearer the real one than the gap without."], "caution": "Some of these results are doubtful; see the notes after them.", "structure": {"cell": {"a": 3.636, "b": 15.029, "c": 11.19}, "sites": [["Ba", "4a", 0, 0.1057, 0], ["Ba", "4a", 0, 0.1351, 0.3874], ["Bi", "4a", 0, 0.2118, 0.6801], ["Sc", "4a", 0, 0.4712, 0.2291], ["O", "4a", 0, 0.0655, 0.6557], ["O", "4a", 0, 0.286, 0.0397], ["O", "4a", 0, 0.3293, 0.3048], ["O", "4a", 0, 0.3995, 0.6796], ["O", "4a", 0, 0.4932, 0.8986]], "relaxed_in": "r²SCAN", "starting_structure": "a calculated one from the Alexandria database"}, "values": {"gap_slope_with_pressure_meV_per_GPa": -22.7, "gap_slope_with_log_volume_eV": 1.67, "least_direct_gap_slope_with_log_volume_eV": 1.25, "hydrostatic_bulk_modulus_GPa": 73.6}, "ground_state": {"method": "r²SCAN", "program": "dft", "energy_above_hull_meV_per_atom": 99, "band_gap_eV": 2.41, "band_gap_with_spin_orbit_eV": 2.14, "magnetic_order": "none"}, "notes_on_the_results": {"notes": ["With 2% less and more volume (steps of 0.02 in ln V), and the shape and atoms relaxed, the pressure changes by +1.56 and −1.38 GPa, which is a bulk modulus of 73.6 GPa. Each 1% of volume changes a by 0.16%, b by 0.43% and c by 0.40%.", "The r²SCAN gap changes by −35 meV when squeezed and by +32 meV when stretched, so dE/d ln V is 1.67 eV and dE/dP is −22.7 meV per GPa.", "The least direct gap changes by −26 meV when squeezed and by +24 meV when stretched, so its dE/d ln V is 1.25 eV and its dE/dP is −16.9 meV per GPa.", "A small strain leads to a lower energy, so the structure may be unstable, and these results are for it with its symmetry kept.", "The remaining notes are on the crystal's structure and ground state.", "Without spin–orbit coupling, a wide gap in r²SCAN of an oxide of Bi is typically within about 10% of the measured edge of absorption."]}, "run_times": {"this_property": ["r²SCAN relaxation in a fixed cell, 8 runs (18 atoms, 144 k-points): from 20 s (3 steps) to 41 s (6 steps) on 16 vCPUs (AMD EPYC), summing to 4.0 min.", "r²SCAN single point with band energies, 2 runs (18 atoms, 40 k-points, bands at 32 k-points): 23 to 27 s each on 4 vCPUs (AMD EPYC).", "r²SCAN single point with band energies (18 atoms, 40 k-points, bands at 55 k-points): 12 s on 16 vCPUs (AMD EPYC).", "Together these used 70 vCPU-minutes."]}}